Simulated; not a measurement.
{"formula": "Rb2U3WO12", "space_group": "C2/m", "property": "magnetic ground state among collinear orders", "method": {"name": "r²SCAN+U (U = 1 eV on uranium and 3 eV on W)", "program": "dft", "known_error": "On oxides and halides of Ce and uranium we have tested it on only two measured magnets, which are too few to give its error."}, "notes": ["The moments are spins alone, and a site's is that within a sphere whose radius is about 0.4 of its atom's shortest bond.", "A label such as U2 counts that element's sites, in the structure's order.", "The values with spin–orbit coupling rest on a further run, with no atom moved and the spins started along c. All the others leave it out. A small change in an actinide's spin doesn't show that the coupling matters little.", "The moments on uranium are the spins alone, without the orbital moment, which opposes the spin and is usually as large or larger. The real moments on uranium, and their order, may be quite different, or they may vanish.", "In our tests on UO₂, CeO₂ and CeF₃, the gap in r²SCAN+U was about 1 to 3 eV too narrow (against the measured gaps in Chen and Kaltsoyannis, J. Phys. Chem. C 126, 11426, 2022; Lukens et al., Chemical Science, 2023; and Itoh et al., Journal of Luminescence, 2009).", "With spin–orbit coupling a gap in r²SCAN+U is usually too narrow, so it needn't be nearer the real one than the gap without.", "With a U, an order of the d orbitals can distort a crystal far more than it really does."], "caution": "Some of these results are doubtful; see the notes after them.", "structure": {"cell": {"a": 13.2, "b": 7.8, "c": 7.732, "beta": 123.62}, "sites": [["Rb", "4i", 0.3862, 0, 0.1597], ["U", "2a", 0, 0, 0], ["U", "4f", 0.25, 0.25, 0.5], ["W", "2c", 0, 0, 0.5], ["O", "4i", 0.0543, 0, 0.7859], ["O", "4i", 0.3249, 0, 0.5638], ["O", "8j", 0.1165, 0.1757, 0.5608], ["O", "8j", 0.1256, 0.1869, 0.1711]], "relaxed_in": "r²SCAN+U (U = 1 eV on uranium and 3 eV on W)", "starting_structure": "a calculated one from the Alexandria database"}, "values": {"magnetic_order": "antiferromagnetic", "kind_of_order_is_decided_in_this_method": true, "net_moment_μB_per_formula_unit": 0.0, "site_moments_μB": {"U2": [0.9, -0.9]}, "with_spin_orbit": {"sizes_of_spin_moments_μB": {"U": {"from": 0.0, "to": 0.83}}}, "without_it_on_the_same_k_points": {"sizes_of_spin_moments_μB": {"U": {"from": 0.0, "to": 0.9}}}, "list_of_orders": [{"order": "the ground state's order (spins opposed in all of the U2–U2 pairs at 3.90 Å, none at 6.60 Å and all at 6.84 Å)", "energy_meV_per_magnetic_atom": -3.9}, {"order": "spins opposed in all of the U2–U2 pairs at 3.90 Å, none at 6.60 Å and none at 6.84 Å", "energy_meV_per_magnetic_atom": -3.8}, {"order": "spins opposed in all of the U2–U2 pairs at 3.90 Å, all at 6.60 Å and all at 6.84 Å", "energy_meV_per_magnetic_atom": -3.6}, {"order": "spins opposed in all of the U2–U2 pairs at 3.90 Å, all at 6.60 Å and none at 6.84 Å", "energy_meV_per_magnetic_atom": -3.6}, {"order": "parallel spins", "energy_meV_per_magnetic_atom": 0}]}, "ground_state": {"method": "r²SCAN+U", "program": "dft", "energy_above_hull_meV_per_atom": 47}, "notes_on_the_results": {"notes": ["By their coarse meshes of k-points, the list's energies can be several meV off.", "The crystal's relaxation began in space group R-3m with 18 atoms in the primitive cell, and didn't keep that symmetry.", "Spins are opposed in all of the U2–U2 pairs at 3.90 Å.", "This is the lowest state found from ten collinear starts. The list's distances and energies, per magnetic atom, are from rougher runs with fewer k-points, on the structure relaxed from parallel spins. With the full k-points, and relaxed only where that promised a gain, this state lies 3.9 meV per magnetic atom below parallel spins. Relaxing this order promised next to no gain, so its structure is the one to which the parallel start relaxed. The list leaves out further states, from −1.9 up. The atoms that count as magnetic here are 2/3 of the U.", "The electrons with a U may settle in several states, and this is the lowest that a search found in this cell. The orbitals with a U have less symmetry than the starting structure, and the atoms were free to follow. A run that starts from free atoms' orbitals, with high parallel spins, ends instead in a metal. That lies 7 meV per atom above the lowest state that a search of the orbitals finds, with both on a starting guess that a learned potential had relaxed and DFT hadn't.", "The ground state's band edges weren't searched for again with spin–orbit coupling, so its gap with that may be too wide."]}}